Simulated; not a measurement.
{"formula": "SmGd3Al4O12", "space_group": "Pm", "property": "orbital make-up of the electronic states", "method": {"name": "r²SCAN, with Löwdin's projections of the states", "program": "our DFT code", "known_error": "In our tests on 61 crystals, our DFT code and VASP agreed within 0.05 eV on a centre and 1 point on a share nine times in ten, but another choice of orbitals often changes a share by 10 to 60% of itself, and typically moves a centre by 0.1 eV, or by 0.3 for an early metal's d and 0.7 for a metal's p."}, "notes": ["Our DFT code projects the states on free atoms' orbitals, made orthogonal by Löwdin's method, and our own script averages over energy, so counts and shares are approximate.", "A shell's centre is the mean energy of the middle 80% of its filled states, over all its element's atoms, and its marks are the means around their 10% and 90% points. Its count includes its share of the bonds, so a formally empty shell has one too.", "What a shell has below the lowest energy that is counted, as in the 2s bands of N, O and F, is left out, so its count can be short.", "r²SCAN puts Gd's filled 4f states about 3 eV too high, and its empty ones too low.", "Energies are from the valence-band top, and states are counted down to −12 eV. A shell may have gaps between its marks, so its centre is a mean and needn't be a level. Weight in a distant band can pull a mark far out, and the centre too.", "The shares of the highest filled and the lowest empty state are means over any states that are degenerate with them. Those within 0.3 eV can differ, since a flatter band nearby can outweigh that state.", "The rest of the states lies in shells that aren't named, such as most elements' outer s, or in no orbital, as between the atoms. Most metals' empty p shells aren't projected on, so their neighbours' counts and shares take in part of that weight.", "The d shells of Sm and Gd are wide enough to take in part of the neighbours' states, so their weight in the filled states can be too high.", "These states are calculated without spin–orbit coupling, which would split Gd 4f.", "The remaining notes are on the crystal's structure and ground state.", "Sm is calculated as trivalent, with its 4f electrons held in the core, so their moment and levels are left out. Its PAW file is pslibrary's, regenerated with an added f projector that was set by agreement with VASP.", "Sm's empty 4f level may really lie below the conduction band, and narrow the gap.", "The gap in r²SCAN is usually too narrow, unless a real 4f level lies inside it.", "r²SCAN can choose the wrong magnetic order, or give one to a crystal that really has none."], "caution": "The crystal's structure or ground state is in some doubt; see the notes after the results.", "values": {"filled_shells": {"Sm 5d": {"electrons_per_atom": 1.2, "centre_eV": -2.58, "lower_mark_eV": -4.8, "upper_mark_eV": -0.7}, "Gd 5d": {"electrons_per_atom": 1.2, "centre_eV": -2.58, "lower_mark_eV": -4.8, "upper_mark_eV": -0.7}, "Gd 4f": {"electrons_per_atom": 7.1, "centre_eV": -2.29, "lower_mark_eV": -2.7, "upper_mark_eV": -1.7}, "Al 3p": {"electrons_per_atom": 0.7, "centre_eV": -3.76, "lower_mark_eV": -5.3, "upper_mark_eV": -1.8}, "O 2p": {"electrons_per_atom": 5.0, "centre_eV": -2.1, "lower_mark_eV": -4.7, "upper_mark_eV": -0.4}}, "shares_within_0.3_eV_of_the_valence_band_top_percent": {"O 2p": 92, "Gd 4f": 2, "Gd 5d": 2, "Sm 5d": 1, "the rest": 2}, "shares_within_0.3_eV_of_the_conduction_band_bottom_percent": {"Gd 4f": 97, "Gd 5d": 1, "O 2p": 1, "the rest": 1}, "shares_of_the_highest_filled_state_percent": {"O 2p": 92, "Gd 5d": 3, "Gd 4f": 2, "Sm 5d": 1, "the rest": 2}, "shares_of_the_lowest_empty_state_percent": {"Gd 4f": 95, "Gd 5d": 2, "Sm 5d": 2, "O 2p": 1, "the rest": 1}, "other_spins_edge_below_the_valence_band_top_eV": 0.01, "other_spins_edge_above_the_conduction_band_bottom_eV": 0.03, "top_and_bottom_have_opposite_spins": true}, "structure": {"cell": {"a": 5.256, "b": 7.452, "c": 5.304, "beta": 90.07}, "sites": [["Sm", "1a", -0.0009, 0, -0.0055], ["Gd", "1a", 0.4819, 0, 0.4968], ["Gd", "1b", 0.499, 0.5, 0.4212], ["Gd", "1b", 0.9821, 0.5, 0.9204], ["Al", "2c", 0.4905, 0.2505, 0.9589], ["Al", "2c", 0.991, 0.2506, 0.4586], ["O", "1a", 0.5602, 0, 0.9436], ["O", "1a", 0.9171, 0, 0.4475], ["O", "1b", 0.0643, 0.5, 0.4724], ["O", "1b", 0.4169, 0.5, 0.9748], ["O", "2c", 0.2087, 0.2131, 0.7413], ["O", "2c", 0.2744, 0.2108, 0.243], ["O", "2c", 0.708, 0.2895, 0.6754], ["O", "2c", 0.7743, 0.2891, 0.1748]], "relaxed_in": "r²SCAN", "starting_structure": "a calculated one from the Materials Project"}, "ground_state": {"method": "r²SCAN", "program": "our DFT code", "energy_above_hull_meV_per_atom": 1, "magnetic_order_without_the_4f_moments_of_Sm": "ferrimagnetic", "kind_of_order_is_decided_in_this_method": false}, "notes_on_the_results": {"notes": ["The remaining notes are on the crystal's structure and ground state.", "The magnetic order is undecided, since the lowest states are too close to rank with confidence."]}, "run_times": {"this_property": ["Our DFT code, r²SCAN single point with density of states (20 atoms, 100 k-points, 968-point k-mesh for the density of states, spin-polarised): 2.0 min on 16 vCPUs (AMD EPYC)."]}}